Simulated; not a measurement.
{"formula": "TlCuHfSe3", "space_group": "Cmcm", "property": "surface energy and band edges", "of": {"face": "(0 4 1)", "terminations": ["Tl, with Se at 1.07 Å, Se at 2.46 Å, Hf at 2.61 Å and Cu at 2.96 Å beneath it as cut", "Se, with Cu at 0.50 Å, Tl at 1.00 Å, HfSe2 at 1.89 Å, Se at 2.07 Å and Cu at 3.27 Å beneath it as cut"]}, "method": {"name": "r²SCAN on a slab", "program": "dft"}, "notes": ["The cut isn't flat, but goes round some atoms.", "The cut breaks 18.1 Tl–Se (3.32 to 3.54 Å), 1.2 Cu–Se (2.40 Å) and 1.2 Hf–Se (2.71 Å) bonds per nm², besides 2.4 Cu–Hf (3.23 Å) contacts, for the two new faces together.", "The slab's two sides differ, so its energy and stress are their means, and any pair of numbers is in the order of the terminations.", "The slab is bare and stoichiometric. A learned potential (PET-OMat) chose its cut.", "The values leave out spin–orbit coupling.", "The remaining notes are on the crystal's structure and ground state.", "r²SCAN puts Cu's and Ag's filled d levels too high, so such a compound's gap is typically 0.6 to 1.1 eV too narrow, and can close."], "caution": "Some of these results are doubtful; see the notes after them.", "structure": {"cell": {"a": 3.848, "b": 14.698, "c": 10.142}, "sites": [["Tl", "4c", 0, 0.2516, 0.25], ["Cu", "4c", 0, 0.5375, 0.25], ["Hf", "4a", 0, 0, 0], ["Se", "4c", 0, 0.9355, 0.25], ["Se", "8f", 0, 0.3758, 0.549]], "relaxed_in": "r²SCAN", "starting_structure": "a calculated one from the Materials Project", "slab": {"atoms": 60, "thickness_A": 17.3, "surface_cell": {"a": 3.85, "b": 21.66, "gamma": 84.9}}}, "values": {"mean_surface_energy_J_per_m2": null, "ionisation_energy_eV": null, "electron_affinity_eV": null}, "ground_state": {"method": "r²SCAN", "program": "dft", "energy_above_hull_meV_per_atom": 0, "magnetic_order": "none"}, "notes_on_the_results": {"notes": ["As cut, the slab seems to have an electric field inside, from a polar cut or from charge that passes between its sides, and it wasn't relaxed. Another termination of this face needn't have one. Such a field tilts a slab's levels, and makes its energy depend on its thickness. So its figures are unreliable, and none is given as a value."], "on_the_method": {"known_error": "None applies, since it gives no value."}}, "run_times": {"this_property": ["The learned potential PET-OMat, first guess at the structure, which DFT may not use (12 atoms): 9 s on 4 vCPUs (AMD EPYC).", "The learned potential PET-OMat, screening and relaxations of candidate slabs, 3 runs (at most 128 atoms): from 82 s (1 face) to 6.1 min (14 faces) on 16 vCPUs (AMD EPYC), summing to 10 min.", "r²SCAN relaxation in a fixed cell (24 atoms, 18 k-points, cell with vacuum, 6 steps): 94 s on 4 vCPUs (Intel Xeon 6975P-C).", "r²SCAN relaxation in a fixed cell, 5 runs (cell with vacuum): from 29 s (36 atoms, 18 k-points, 4 steps) to 28 min (120 atoms, 6 k-points, 23 steps) on 16 vCPUs, summing to 37 min.", "r²SCAN single point, 7 runs: from 23 s (24 atoms, 10 k-points, cell with vacuum) to 2.6 min (36 atoms, 24 k-points, cell with vacuum) on 4 vCPUs, summing to 7.2 min.", "r²SCAN single point, 10 runs: from 60 s (36 atoms, 16 k-points, cell with vacuum) to 6.1 min (60 atoms, 45 k-points, cell with vacuum) on 16 vCPUs, summing to 28 min.", "r²SCAN single point with band energies, 3 runs (cell with vacuum): from 54 s (36 atoms, 24 k-points, bands at 21 k-points) to 7.5 min (120 atoms, 8 k-points, bands at 11 k-points) on 16 vCPUs, summing to 14 min.", "r²SCAN single point with band energies (12 atoms, 81 k-points, bands at 1 k-point): 25 s on 4 vCPUs (Intel Xeon Platinum 8124M).", "HSE06 single point with band energies (12 atoms, 81 k-points, bands at 3 k-points): 65 s on 16 vCPUs (Intel Xeon).", "HSE06 single point, 2 runs (cell with vacuum): 1.8 min (24 atoms, 10 k-points) and 3.6 min (36 atoms, 5 k-points) on 16 vCPUs (Intel Xeon).", "Together these used 26 vCPU-hours.", "These runs were for 5 cuts of its faces together."]}}